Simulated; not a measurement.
{"guest": "Ru", "face": "Al₃Ti(110)", "about": "Ru in place of Ti, from the face inwards. That bears on whether it gathers at the face of a growing film of Al3Ti, or is buried in it. The face was cut from the crystal with a = 3.83, c = 8.61 Å, with Al outermost.", "method": "Plane-wave PAW DFT in VASP 6.6.1, with its usual datasets at 450 eV. rev-vdW-DF2 made the structures, from the proposals of the learned potential PET-MAD. RPBE, BEEF-vdW and r²SCAN+rVV10 are single points on those, with all lengths scaled to each one's own lattice. The face is an ideal one, in a small cell with no other defect, and energies are electronic unless they say otherwise. The slab is Al42Ti12, 10.8 Å thick with its lowest 18 atoms held, in a cell of 0.70 nm² by 24.3 Å. Its k-mesh is 3×3 for structures and 4×4 shifted for energies, which are extrapolated from a Gaussian smearing of 0.2 eV, and have a dipole correction. The slab's runs have no spin, and each state was tested for a magnet from one start in rev-vdW-DF2. Against rev-vdW-DF2's, lengths are +1.0% in RPBE, +0.1% in BEEF-vdW, -0.4% in r²SCAN+rVV10. The guest is counted from solid Ru, and the atom that it replaces from solid Ti, which needn't be in equilibrium with this compound.", "search": "One Ti atom was replaced in each of 2 of its planes. At each site, PET-MAD relaxed 32 starts up to 1.5 Å off the site, and DFT the lowest one or two that stayed within 2.4 Å of it and left the other atoms on theirs. Any structure in which whole planes of the film had slid was set aside, even if lower, since these values are for the unfaulted film. The guest may be lower between the atoms, on top of the face, or where a neighbour has filled the site, none of which is sought here, and nor is any barrier.", "known_errors": ["Our check against measurements, mostly quoted ones, had only lone atoms in pure metals, with no halogen and only two on a lattice site. It added the interstitials' zero-point energies. For the deepest H's energy against the enthalpy of solution in the bulk, in 14 cases (H), rev-vdW-DF2 was off by a mean 0.11 eV (24% of their mean size), and by 21% in the changes between them, which met our mark. The first figure is 42% in RPBE, 52% in BEEF-vdW and 23% in r²SCAN+rVV10. For the face's state against the deepest, beside the enthalpy of segregation, in 15 cases (C, S, Si and H), rev-vdW-DF2 was off by a mean 0.29 eV (23% of their mean size), and by 56% in the changes between them, which missed our mark. The first figure is 25% in RPBE, 25% in BEEF-vdW and 30% in r²SCAN+rVV10. Those on a lattice site were off by 0.70 eV (50%) and 0.75 eV (79%), against measurements that we had marked beforehand as weak.", "In random samples, the differences between a case's states and tops moved by a mean 0.01 eV (1% of their mean size) and at most 0.10 eV, in 174 cases, with two more k-points each way in rev-vdW-DF2. Lone atoms' formation energies then moved by a mean 0.01 eV (1% of their mean size) and at most 0.14 eV, in 171 cases. The Bader charges' grid wasn't tested.", "Our DFT code, a second code with its own datasets, differed on the energies between states and tops by a mean 0.02 eV (1% of their mean size) and at most 0.14 eV, in 122 cases, and in r²SCAN+rVV10 by a mean 0.02 eV (1% of their mean size) and at most 0.15 eV, in 122 cases. It didn't repeat the formation energies.", "On lattice sites, a larger slab moved those differences in rev-vdW-DF2 by a mean 0.11 eV (13% of their mean size) and at most 0.53 eV, in 18 cases, and the formation energies by a mean 0.09 eV (5% of their mean size) and at most 0.59 eV, in 20 cases.", "Between the atoms, a larger slab moved those differences in rev-vdW-DF2 by a mean 0.08 eV (4% of their mean size) and at most 0.37 eV, in 9 cases, and the formation energies by a mean 0.05 eV (4% of their mean size) and at most 0.20 eV, in 9 cases.", "With three times the starts, on the same potential, 1 of 119 states and 1 of 15 tops were new or over 0.05 eV lower."], "sites": [{"site_under_the_outermost_atoms_Å": 1.3, "the_guest_lies": "in the site", "formation_energy_eV": {"rev-vdW-DF2": -0.13, "RPBE": -0.17, "BEEF-vdW": -0.27, "r²SCAN+rVV10": -0.2, "range": "0.14 eV, 73% of their mean size", "signs": "agree"}, "energy_over_that_at_4.0_Å_eV": {"rev-vdW-DF2": -0.01, "RPBE": 0.01, "BEEF-vdW": -0.01, "r²SCAN+rVV10": -0.02, "range": "0.03 eV, of values near zero", "signs": "too near zero to tell"}, "in_rev-vdW-DF2": {"move_off_the_site_Å": 0.21, "height_over_the_clean_face's_outermost_atoms_Å": -1.46, "nearest_neighbours_Å": {"Al": [2.52, 2.68, 2.69, 2.82, 2.82, 2.82, 2.82, 2.91, 2.91, 2.92, 2.92]}, "bader_charge_e": -2.27, "largest_move_of_a_film_atom_Å": 0.08, "it_and_its_neighbours_Å": "Ru 0.00 0.00 -1.46; Al 0.00 0.00 -3.98; Al 2.36 1.25 -1.18; Al -2.36 -1.25 -1.18; Al 0.18 2.54 -2.66; Al 2.21 -1.28 -2.66; Al -2.21 1.28 -2.66; Al -0.18 -2.55 -2.66; Al -0.16 -2.52 0.00; Al 2.17 -1.28 0.00; Al 0.16 2.52 0.00; Al -2.17 1.29 0.00"}}, {"site_under_the_outermost_atoms_Å": 4.0, "the_guest_lies": "in the site", "formation_energy_eV": {"rev-vdW-DF2": -0.12, "RPBE": -0.17, "BEEF-vdW": -0.25, "r²SCAN+rVV10": -0.19, "range": "0.13 eV, 71% of their mean size", "signs": "agree"}, "in_rev-vdW-DF2": {"move_off_the_site_Å": 0.04, "height_over_the_clean_face's_outermost_atoms_Å": -4.07, "nearest_neighbours_Å": {"Al": [2.63, 2.66, 2.66, 2.86, 2.86, 2.86, 2.86, 2.86, 2.91, 2.91, 2.91, 2.91]}, "bader_charge_e": -2.17, "largest_move_of_a_film_atom_Å": 0.1, "it_and_its_neighbours_Å": "Ru 0.00 0.00 -4.07; Al 0.00 0.00 -6.69; Al 2.35 1.25 -3.99; Al -2.35 -1.25 -3.99; Al 0.19 2.54 -5.37; Al -2.20 1.27 -5.37; Al 2.20 -1.27 -5.37; Al -0.19 -2.54 -5.37; Al 0.00 0.00 -1.21; Al 2.21 -1.27 -2.66; Al 0.19 2.54 -2.66; Al -0.19 -2.54 -2.66; Al -2.21 1.27 -2.66"}}], "run_times": ["rev-vdW-DF2 single points on a crystal at several volumes in VASP, 3 runs (2 to 4 atoms): 370 to 546 s each on 16 vCPUs (AMD EPYC).", "RPBE single points on a crystal at several volumes in VASP, 3 runs (2 to 4 atoms): 45 to 63 s each on 16 vCPUs (AMD EPYC).", "BEEF-vdW single points on a crystal at several volumes in VASP, 3 runs (2 to 4 atoms): 384 to 553 s each on 16 vCPUs (AMD EPYC).", "r²SCAN+rVV10 single points on a crystal at several volumes in VASP, 3 runs (2 to 4 atoms): 132 to 242 s each on 16 vCPUs (AMD EPYC).", "a search with the learned potential PET-MAD, 3 runs (54 atoms): 29 to 50 s each on 16 vCPUs (AMD EPYC).", "rev-vdW-DF2 relaxation of a slab in VASP, with the learned potential PET-MAD choosing the steps, 4 runs (54 atoms): 452 to 758 s each on 16 vCPUs (AMD EPYC).", "rev-vdW-DF2 single point on a slab in VASP, with Bader's charges by critic2, 3 runs (54 atoms): 416 to 1,061 s each on 16 vCPUs (AMD EPYC, Intel Xeon).", "RPBE, BEEF-vdW and r²SCAN+rVV10 single points on a slab in VASP, 3 runs (54 atoms): 2,291 to 2,621 s each on 16 vCPUs (AMD EPYC).", "rev-vdW-DF2 test for spin in VASP, 3 runs (54 atoms): 953 to 3,823 s each on 16 vCPUs (AMD EPYC)."]}